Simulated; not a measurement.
{"film": "RuAl", "face": "RuAl(110)", "precursor": "Ru(acac)3", "co_reactants": ["Al(C2H5)3"], "abbreviations": {"Hacac": "acetylacetone (enol), C5H8O2", "acac": "acetylacetonate, C5H7O2"}, "about": "A calculated cycle of thermal atomic layer deposition (ALD), in growth on one face of the film itself, so it says nothing of nucleation on another material. Its values are calculated, and use a measurement only where they say so. The precursor and the process may never have been tried, and volatility wasn't calculated. * marks an adsorbed species, (g) a gas and (s) a solid. Formulas show which atoms are joined, and no multiple bonds.", "caveat": "In rev-vdW-DF2's tests of this slab with Cl, CO and an adatom, a finer k-mesh than the energies' moved an energy of adsorption by up to 0.007 eV (0.4%), a wider cell (where the site was the same) by 0.01 eV (0.6%), and more held layers by 0.05 eV (2.7%), where the percentages are of those energies' mean size. The clean slab has no moment in rev-vdW-DF2, but r²SCAN+rVV10 has a magnetic state that is 1 meV an atom lower, which isn't used.", "series": ["Thermal ALD on RuAl(110) with Al(C2H5)3, in which the metal's precursor changes", "Thermal ALD on RuAl(110) from Ru(acac)3, in which the co-reactant changes", "Thermal ALD from Ru(acac)3 and Al(C2H5)3, in which the film or its face changes"], "conditions": "Ru(acac)3 at 10 Pa for 2 s, then Al(C2H5)3 at 100 Pa for 10 s, each followed by 5 s in vacuum. Single Al(C2H5)3 units are in equilibrium with larger molecules, which are taken to land as such units with no barrier.", "method": {"slab": "The slab was cut from the crystal at rev-vdW-DF2's lattice (a = 2.993 Å), and is 6.3 Å thick, with its lowest 50% of atoms held and Al and Ru outermost. In rev-vdW-DF2 its surface energy is 42% above that of the lowest face that was tried, (100), at chemical potentials midway between those of the film's equilibria with its two neighbouring solids.", "dft": "Plane-wave PAW DFT in our DFT code. Each adsorbed fragment and each step was calculated alone on a slab about 11 to 14 Å wide. Learned potentials proposed poses and paths, and rev-vdW-DF2 gave the structures and the adsorbates' harmonic vibrations. r²SCAN+rVV10, optB88-vdW and RPBE are single points on those. optB88-vdW is close kin to rev-vdW-DF2, so their agreement shows little. RPBE has no dispersion, and can leave a molecule unbound on those structures, which acts as a false barrier to its landing, so its kinetics means little for bulky precursors.", "network": "The steps were listed by rule: the loss of each ligand, the scissions of small fragments, chosen transfers of H and of ligands, and the ways to volatile products. A step outside that list may be faster. A metal complex or silane that any of our cycles doses is taken only in the pose in which it lands, even where a step makes it on the face. Some have a form that is lower by 0.2 to about 2 eV, so such a step can be far too slow. A larger ligand breaks down only by the one or two routes that a rough search with the learned potential PET-MAD found easiest, and takes H in one order. That choice matters: for one Ru precursor, adding other cycles' carbon fragments cut the growth 7 to 600 times, and the precursor's own deposition thousands of times. The co-reactant by itself runs on all this cycle's steps, which depend on the precursor's ligands, so its own deposit, and whether growth counts as self-limited, can differ greatly between cycles on one face.", "rates": "Harmonic transition-state theory, on the adsorbates' own modes less a saddle's lowest, with those under 50 cm⁻¹ raised to that, and ideal gases with their full entropy. There's no tunnelling, and equivalent paths count once. Diffusion and a molecule's landing in its adsorbed state are assumed to have no barrier. An atom joins or leaves a solid, with no barrier, as a bare adatom. On a flat face a lone one usually lies well above the solid, so the last ligand may leave more easily at a real step or island. A metal atom can also do so with one of the face's O, as at a kink, and in a further run with one halogen. Either can give etching, which may or may not be real. Where DFT's layers of a compound film's own elements, or of Al or Zn, gather into islands, atoms also pass straight between those and the solids, which can speed etching as well as growth, though a step's values are a lone adatom's. Other atoms first have to leave theirs.", "simulation": "Our own mean-field rate equations, with 15 sites a nm² and nothing fitted to measurements, ran from the clean face for up to 100 cycles. Residues can go on building up for thousands, so even a growth that isn't marked as still changing may later fall, or stop. By-products never return, one with a metal, Si or B but no C or H leaves no faster than its vapour pressure in that functional allows (where it isn't also a reactant, and the calculated solids and 100 Pa of O2 can make it up; RPBE's is often many powers of ten above the others', and can give false etching), and the face keeps its structure. In a cycle, residues stay on top and block the face, and a solid that their chemical potentials favour is only noted. The precursor was also run by itself, on the steps that all its cycles on this face share, and once more with its metal's carbides, nitrides, oxides and phosphides free to grow and one atomic layer of the film within reach. Any carbon of its own can also become graphite, with no barrier, in a third such run, and in no other. In those three its own O, and its N except on a nitride, are crowded as its other fragments are. No other solid has a surface of its own, so the model can miss the growth of an oxide that ends a real window. The cycles ended sooner only where they repeated exactly, or were very slow to integrate. Any others are marked as still changing if their deposit varied by over 5% plus 0.005 atoms a nm² in the last 30, unless they swing. A swing's mean can depend on the time steps. The metal and each calculated compound of the film's two elements can grow, with no barrier to nucleation or to mixing, though a bare metal atom reaches a compound only through its pure solid, and one atomic layer of the earlier film can react in each cycle, or in the whole of a reactant's run by itself. Many windows rest on that depth. Bare foreign adatoms that are under 1e-20 a site name no solid, unless the face also holds islands of them, or bare carbon chains.", "crowding": "A fragment's binding weakens as in DFT's layers of it, or of one with the same two or more atoms other than H, and steeply beyond the densest, which a small cell can make too sharp for a large ligand. Any other, and NH3, is raised by the layer's spreading pressure times its van der Waals footprint, and if it's volatile by at most its binding. Any attraction in DFT's layers is left out, unless single atoms gather into islands. A gas with a calculated vapour pressure counts as volatile above 1e-4 Pa, a sharp switch that can itself start or stop the growth. Only this cycle's own layers lend their curves, so another cycle on this face may crowd the same fragment differently. A molecule that may lie on top of the layer takes almost no room, so one that evaporates slowly can pile up past a layer. A metal complex's saddle is raised as its reactants are, and any other by the mean of its two sides. There are no hydrogen bonds between unlike species, so NH3 and H2O are hindered too much. In 5678 of our rev-vdW-DF2 calculations of a fragment or a saddle in a layer of another, made after this rule was chosen, the mean rise was 0.52 eV, and 0.80 eV by this rule, whose mean error was 0.50 eV (77% of the rises' mean size). 40% of those layers were of O, CO, Cl or F, and 75% on pure metals. A full layer can jam, since a step's products need their whole size in it, which can give a false lack of growth. Growth can be very sensitive to those sizes: making one residue 7% smaller cut one cycle's a hundredfold, and giving fragments that differ only in H their own sizes, in place of one, moved some onsets by over 200 K, in several functionals alike. The model also assumes that H crowds only H, that bare metal atoms crowd only each other, that a co-reactant's own O, N, halogen, Si, B, Al or Zn species crowd only each other (but for O beside a halide or oxide precursor), and that all the rest crowd each other. In DFT's layers those groups do crowd each other. The assumption stands in for a real layer's defects and for reactions on top of it, so the groups' amounts can add up to more than a real face holds. One further run has a single group. Where a layer was calculated in two cells, and its lone fragment binds more strongly in the wider one than in the narrower, that gain is left out, as is any smaller repulsion."}, "checks_against_measurements": ["This model missed our pass mark against published processes (70% of each outcome right, and temperatures within 50 K, better than guessing their median and 75% in order). So did an earlier version, whose cases guided its changes. It ran at its own doses, on flat faces, and is fitted to no case, but wasn't built blind to any. Growth counted, self-limited or not, at any temperature that the paper tried, unless one foreign solid stayed favoured. The figures are rev-vdW-DF2's. Its new cases are too few for a pass. Of 6 processes that grew the metal, it grew it in 3, but all of those are just old cases with one more dose. In 6 that grew an oxide or a nitride, it grew no metal, but nothing else either. For 7 precursors, its temperatures of decomposition were a mean 219 K from the published ones (42% of the absolute temperature; +162 K with its sign), or 120 K (23%; +40 K) if their carbon can become graphite, against 85 K for guessing their median. Many of the published ones are only upper bounds, and one is disputed. On the old cases, which are no test of the changes, it grew the metal in 19 of the 24 that did (RPBE in 4, and rev-vdW-DF2 in 2 if every adsorbate crowds every other), and wrongly in 3 of the 11 that didn't. It was off by 78 K (16%; +58 K) in 18 lowest reported temperatures of growth, against 47 K for guessing, and by 267 K (50%; +255 K) in 8 of decomposition, or 126 K (24%; +37 K) with graphite, against 86 K. Temperatures outside 50 to 650 °C count as those ends, and without graphite 9 of the 15 precursors didn't decompose below 650 °C. Most of the processes that grew the metal burn the ligands of Ru, Rh or Ir, and none confirms the model's growth from a chloride, or of a silicide or an aluminide.", "The model also missed our pass mark on published processes for Co, Cu, Ni, Pt, W and four nitrides, with no silicide or aluminide among them. They were listed beforehand, but the model was then changed after runs on closely related cycles, and a few weren't calculated. In rev-vdW-DF2 it grew the metal in 13 of 15 that did (7 if every adsorbate crowds every other, and 4 in RPBE), though two of those were only a Cu precursor's own decomposition. The count stayed at 13 until more of nitrogen's steps were added, which made it 14, but that came after these results had been seen, so the gain is no test. It grew the metal in just 2 of 12 more that had been set aside as poorer tests. It grew a conducting nitride in 2 of 10 that did, and only from 450 °C. Of 28 that gave an oxide, another nitride or nothing, it wrongly grew the conductor in 11 (4 with that crowding), and nothing in 14. With O₂ or O₃ as the only co-reactant, all 12 processes of Co, Cu, Ni and W really gave oxides, but it gave the metal in 7. It was off by a mean 122 K (23% of the absolute temperature; +89 K with its sign) in 11 lowest reported temperatures of growth, most of all on the nitrides, against 79 K for guessing their median. In 11 temperatures of decomposition, many only bounds and none on Cu or Ni, it was off by 264 K (51%; +264 K), or 135 K (26%; +84 K) with graphite, against 66 K. Those figures count as 650 °C the 2 that didn't grow below that, and the 7 that didn't decompose (1 with graphite).", "Against the tabulated enthalpies of 26 whole reactions of 12 precursors (halides, carbonyls and RuO₄), for each molecule of precursor, the mean absolute error was 1.57 eV (47% of the mean size) in rev-vdW-DF2, 1.59 (47%) in r²SCAN+rVV10, 1.94 (57%) in optB88-vdW and 1.76 (52%) in RPBE. Every one was too far uphill in every method, so the methods' spread doesn't show this error. VASP repeated three of them in all but RPBE, and was a further 0.05 to 0.36 eV uphill (2% to 13% of the error). In rev-vdW-DF2, 93 differences between them of over 0.3 eV (5.1 on average) were 15% off, and 95% had the right sign. So rev-vdW-DF2 missed our pass mark (0.5 eV and 15%). For 3 that burn two precursors' ligands, the mean absolute error was 5.53 eV (8.9% of the mean size) in rev-vdW-DF2, 4.46 (7.1%) in r²SCAN+rVV10, 5.67 (9.1%) in optB88-vdW and 4.88 (7.8%) in RPBE. So rev-vdW-DF2 missed our pass mark (the same).", "Against 15 barriers of small molecules on Ru, Rh, Ir and NiAl, derived from measurements (three are those of functionals that match molecular beams, one of them RPBE), the mean absolute error was 0.41 eV (46% of the mean size) in rev-vdW-DF2, 0.50 (55%) in r²SCAN+rVV10, 0.35 (39%) in optB88-vdW and 0.16 (18%) in RPBE. On average rev-vdW-DF2 put the 7 from the gas 0.56 eV (77%) too low, the 5 splittings on the surface 0.29 eV (31%) too low and the 3 recombinations 0.28 eV (22%) too high. In rev-vdW-DF2, 29 differences between them of over 0.2 eV (0.87 on average) were 58% off, and 86% had the right sign. So rev-vdW-DF2 missed our pass mark (0.2 eV and 25%, with differences under 50% off and 85% right in sign). RPBE met it. Trends between faces are barely tested. No measured case had a halogen, a precursor or a large ligand, or was on Mo or a silicide.", "Against 9 binding energies of H, O and small molecules on Ru, Rh and Ir, derived from measurements, the mean absolute error was 0.33 eV (29% of the mean size) in rev-vdW-DF2, 0.49 (43%) in r²SCAN+rVV10, 0.33 (29%) in optB88-vdW and 0.29 (25%) in RPBE. In rev-vdW-DF2, all of them were too strong. RPBE's error is mostly that of NH₃ and two alkanes, which it binds too weakly or not at all. In rev-vdW-DF2, 7 differences between them of over 0.2 eV (0.61 on average) were 25% off, and 100% had the right sign. So rev-vdW-DF2 missed our pass mark (0.2 eV and 25%, with differences under 50% off and 85% right in sign). Trends between faces are barely tested. No measured case had a halogen, a precursor or a large ligand, or was on Mo or a compound."], "this_network": {"fragments": 102, "steps": {"with a saddle": 131, "with no saddle on their lowest proposed path": 1, "with an estimated top": 3, "dropped, since a fragment of theirs falls apart by itself": 1}, "layers": 14}, "how_steps_are_given": "Each functional's list is the reaction energy and the barrier (electronic, in eV), and log10 of the rate constant per second at 200, 300 and 400 °C. All are for the bare face, and count from reactants that lie apart, so crowding changes them. A rate is the constant times each reactant's coverage, and a landing's is for one site at its dose's pressure. The bonds and the prefactor are rev-vdW-DF2's, and the prefactor goes with the electronic barrier at 300 °C. The lists of fastest steps rank only scissions, chosen transfers and desorption, and not additions or most other reverse steps, which may be faster.", "cycle": {"simulation": "rev-vdW-DF2's at 400 °C", "outcome": "no growth of RuAl, with solid Al2O3 favoured", "route": "A closed route for one unit of film, which doesn't run at any useful rate. It's pieced together from the commonest steps in any of that simulation's cycles, with a preference for taking up a co-reactant and for ordinary by-products.", "net": {"reaction": "Ru(acac)3(g) + 2 Al(C2H5)3(g) → RuAl(s) + Al(C2H5)2(acac)(g) + 3/2 CHCCCH(g) + 4 C2H4(g) + 4 CO(g) + 15/2 H2(g)", "electronic energy, and free energy at 200, 300 and 400 °C with each gas at 1 bar, in eV": {"rev-vdW-DF2": [12.81, 0.7, -1.38, -3.47], "r²SCAN+rVV10": [14.4, 2.3, 0.22, -1.87], "optB88-vdW": [12.59, 0.48, -1.6, -3.69], "RPBE": [10.66, -1.45, -3.53, -5.61]}, "agreement": "The functionals disagree on the sign at 300 °C, where they differ by up to 3.75 eV, or 223% of its mean size.", "by_other_methods": {"about": "Enthalpy at 298 K, partly from measurement. The gases and the solid's free atoms are in each method, in Gaussians, with rev-vdW-DF2's vibrations. The atoms condense by their elements' measured enthalpies of sublimation (CRC Handbook, 2000), and a compound forms from its elements in rev-vdW-DF2. It has no spin–orbit coupling, whose lowering of a heavy atom would put deposition further downhill. No rate or simulation uses it. Against the tabulated enthalpies of 12 reductions of gaseous halides and oxides by H₂, the mean absolute error was 0.46 eV (20% of the mean size) in ωB97M-V, 0.55 (23%) in ωB97M(2) and 0.35 (15%) in CCSD(T). So ωB97M-V missed our pass mark (0.5 eV and 15%). On the 26 reactions by which the slabs' methods were checked, the mean absolute error was 0.72 eV (21% of the mean size) in ωB97M-V, 0.85 (25%) in ωB97M(2) and 0.32 (9.4%) in CCSD(T). On the 3 that burn ligands, the mean absolute error was 1.68 eV (2.7% of the mean size) in ωB97M-V, 1.68 (2.7%) in ωB97M(2) and 0.32 (2.1%) in CCSD(T) (on the 1 that gave a value). No scored case had Rh or Ir.", "enthalpy_at_25_°C_eV": {"ωB97M-V": 9.88, "ωB97M(2)": 9.96}}}, "doses": [{"dose": "Ru(acac)3", "sum": "2/9 Ru4Al13(s) + Ru(acac)3(g) → 17/9 RuAl(s) + Al(acac)* + 3/2 CCCC* + 4 CO(g) + 7 H2(g)", "steps": [{"step": "Ru(acac)3(g) → Ru(acac)3*", "rev-vdW-DF2": [-3.98, 0.0, 3.6, 3.6, 3.5], "r²SCAN+rVV10": [-4.4, 0.0, 3.6, 3.6, 3.5], "optB88-vdW": [-4.01, 0.0, 3.6, 3.6, 3.5], "RPBE": [0.01, 0.01, -5.8, -5.8, -5.7]}, {"step": "Ru(acac)3* → Ru(acac)2* + acac*", "rev-vdW-DF2": [-1.2, 0.38, 8.3, 9.0, 9.5], "r²SCAN+rVV10": [-1.26, 0.37, 8.4, 9.1, 9.6], "optB88-vdW": [-0.9, 0.5, 6.9, 7.9, 8.5], "RPBE": [-0.43, 0.23, 9.8, 10.2, 10.6], "bonds_at_the_saddle": "Ru–O 3.01 Å", "log10_prefactor": 12.3}, {"step": "Ru(acac)2* → Ru(CH3C(O)CHC(CH2)O)(acac)* + H*", "rev-vdW-DF2": [-0.44, 0.66, 9.2, 10.3, 11.1], "r²SCAN+rVV10": [-0.42, 0.66, 9.2, 10.3, 11.1], "optB88-vdW": [-0.51, 0.58, 10.1, 11.0, 11.7], "RPBE": [-1.0, 0.08, 13.0, 13.1, 13.1], "bonds_at_the_saddle": "C–H 1.44 Å", "log10_prefactor": 16.1}, {"step": "Ru(CH3C(O)CHC(CH2)O)(acac)* → Ru(acac)* + CH3C(O)CHC(CH2)O*", "rev-vdW-DF2": [0.06, 0.71, 5.4, 6.8, 7.7], "r²SCAN+rVV10": [0.02, 0.62, 6.4, 7.6, 8.4], "optB88-vdW": [0.19, 0.72, 5.3, 6.7, 7.6], "RPBE": [0.53, 0.56, 6.8, 7.8, 8.6], "bonds_at_the_saddle": "Ru–O 2.92 Å", "log10_prefactor": 13.0}, {"step": "Ru(acac)* → Ru(CH3C(O)CHC(CH2)O)* + H*", "rev-vdW-DF2": [-0.5, 0.27, 11.1, 11.3, 11.5], "r²SCAN+rVV10": [-0.69, 0.17, 12.1, 12.1, 12.2], "optB88-vdW": [0.36, 10.1, 10.5, 10.8], "RPBE": [-0.29, 0.46, 9.0, 9.6, 10.0], "bonds_at_the_saddle": "C–H 1.44 Å", "log10_prefactor": 13.6}, {"step": "Ru(CH3C(O)CHC(CH2)O)* → Ru* + CH3C(O)CHC(CH2)O*", "rev-vdW-DF2": [0.28, 0.7, 5.6, 6.9, 7.9], "r²SCAN+rVV10": [0.7, 5.5, 6.9, 7.8], "optB88-vdW": [0.21, 0.61, 6.5, 7.7, 8.5], "RPBE": [0.36, 0.79, 4.6, 6.1, 7.2], "bonds_at_the_saddle": "Ru–O 2.33 Å", "log10_prefactor": 13.1}, {"step": "CH3C(O)CHC(CH2)O* → CH2C(O)CHC(CH2)O* + H*", "times": "2", "rev-vdW-DF2": [-0.16, 0.41, 9.8, 10.3, 10.7], "r²SCAN+rVV10": [-0.25, 0.29, 11.1, 11.4, 11.6], "optB88-vdW": [-0.07, 0.53, 8.6, 9.3, 9.8], "RPBE": [0.04, 0.47, 9.2, 9.8, 10.2], "bonds_at_the_saddle": "C–H 1.42 Å", "log10_prefactor": 13.9}, {"step": "CH2C(O)CHC(CH2)O* → CH2C(O)CHC(CH)O* + H*", "times": "2", "rev-vdW-DF2": [-0.18, 0.29, 11.3, 11.6, 11.8], "r²SCAN+rVV10": [-0.35, 0.21, 12.2, 12.4, 12.5], "optB88-vdW": [-0.13, 0.35, 10.6, 11.1, 11.4], "RPBE": [-0.26, 0.22, 12.1, 12.3, 12.4], "bonds_at_the_saddle": "C–H 1.61 Å", "log10_prefactor": 14.2}, {"step": "CH2C(O)CHC(CH)O* → CH2CCHC(CH)O* + O*", "times": "2", "rev-vdW-DF2": [-0.4, 0.85, 4.6, 6.1, 7.1], "r²SCAN+rVV10": [-0.44, 0.8, 5.2, 6.5, 7.5], "optB88-vdW": [-0.42, 0.88, 4.3, 5.8, 6.9], "RPBE": [-0.23, 0.94, 3.6, 5.2, 6.4], "bonds_at_the_saddle": "C–O 1.91 Å", "log10_prefactor": 13.5}, {"step": "CH2CCHC(CH)O* → CH2CCHCO* + CH*", "times": "2", "rev-vdW-DF2": [-0.32, 0.49, 8.3, 9.2, 9.8], "r²SCAN+rVV10": [-0.53, 0.4, 9.3, 10.0, 10.5], "optB88-vdW": [-0.2, 0.56, 7.6, 8.6, 9.3], "RPBE": [-0.36, 0.5, 8.3, 9.1, 9.8], "bonds_at_the_saddle": "C–C 1.99 Å", "log10_prefactor": 13.5}, {"step": "CH2CCHCO* → CHCCHCO* + H*", "times": "2", "rev-vdW-DF2": [-0.62, 0.08, 13.0, 13.0, 13.1], "r²SCAN+rVV10": [-0.71, 0.07, 13.0, 13.1, 13.1], "optB88-vdW": [-0.58, 0.12, 12.5, 12.6, 12.7], "RPBE": [-0.58, 0.1, 12.7, 12.8, 12.9], "bonds_at_the_saddle": "C–H 1.47 Å", "log10_prefactor": 13.7}, {"step": "CHCCHCO* → CHCCH* + CO*", "times": "2", "rev-vdW-DF2": [-0.19, 0.71, 6.3, 7.6, 8.5], "r²SCAN+rVV10": [-0.2, 0.75, 5.9, 7.3, 8.2], "optB88-vdW": [-0.2, 0.71, 6.3, 7.6, 8.5], "RPBE": [-0.5, 0.47, 8.9, 9.7, 10.3], "bonds_at_the_saddle": "C–C 1.81 Å", "log10_prefactor": 13.9}, {"step": "CHCCH* → CHCC* + H*", "times": "2", "rev-vdW-DF2": [-0.28, 0.6, 8.1, 9.0, 9.7], "r²SCAN+rVV10": [-0.42, 0.56, 8.5, 9.4, 10.0], "optB88-vdW": [-0.26, 0.63, 7.8, 8.8, 9.5], "RPBE": [-0.22, 0.66, 7.4, 8.5, 9.3], "bonds_at_the_saddle": "C–H 1.53 Å", "log10_prefactor": 14.3}, {"step": "CHCC* → CCC* + H*", "times": "2", "rev-vdW-DF2": [0.17, 0.91, 4.9, 6.4, 7.4], "r²SCAN+rVV10": [0.06, 0.89, 5.1, 6.6, 7.6], "optB88-vdW": [0.23, 0.98, 4.1, 5.7, 6.9], "RPBE": [0.24, 0.98, 4.1, 5.8, 6.9], "bonds_at_the_saddle": "C–H 1.55 Å", "log10_prefactor": 14.4}, {"step": "1/9 Ru4Al13(s) → 4/9 RuAl(s) + Al*", "times": "2", "reaction_energy_eV": {"rev-vdW-DF2": -0.48, "r²SCAN+rVV10": -0.43, "optB88-vdW": -0.5, "RPBE": -0.24}}, {"step": "Al* + acac* → Al(acac)*", "note": "Its top is the highest of several saddles.", "rev-vdW-DF2": [-0.43, 0.76, 5.5, 6.9, 7.9], "r²SCAN+rVV10": [-0.45, 0.84, 4.6, 6.2, 7.2], "optB88-vdW": [-0.59, 0.73, 5.8, 7.1, 8.1], "RPBE": [-1.57, 0.79, 5.2, 6.7, 7.7], "bonds_at_the_saddle": "Al–O 2.69 Å", "log10_prefactor": 13.6}, {"step": "CCC* → C2* + C*", "times": "1/2", "rev-vdW-DF2": [-0.3, 1.0, 2.8, 4.6, 5.9], "r²SCAN+rVV10": [-0.37, 1.02, 2.6, 4.4, 5.7], "optB88-vdW": [-0.32, 1.0, 2.7, 4.6, 5.9], "RPBE": [-0.2, 1.02, 2.6, 4.4, 5.7], "bonds_at_the_saddle": "C–C 1.98 Å", "log10_prefactor": 13.4}, {"step": "C2* → 2 C*", "times": "1/2", "rev-vdW-DF2": [-0.73, 1.11, 1.5, 3.5, 4.9], "r²SCAN+rVV10": [-0.88, 1.13, 1.3, 3.4, 4.8], "optB88-vdW": [-0.63, 1.2, 0.5, 2.7, 4.2], "RPBE": [-0.8, 1.32, -0.7, 1.7, 3.4], "bonds_at_the_saddle": "C–C 1.94 Å", "log10_prefactor": 13.3}, {"step": "CH* → C* + H*", "times": "2", "rev-vdW-DF2": [-0.02, 0.95, 4.3, 5.9, 7.0], "r²SCAN+rVV10": [-0.11, 0.96, 4.2, 5.8, 6.9], "optB88-vdW": [0.02, 1.0, 3.8, 5.5, 6.6], "RPBE": [0.03, 1.01, 3.7, 5.4, 6.6], "bonds_at_the_saddle": "C–H 1.61 Å", "log10_prefactor": 14.3}, {"step": "CCC* + C* → CCCC*", "times": "3/2", "rev-vdW-DF2": [0.07, 1.35, -1.5, 1.0, 2.8], "r²SCAN+rVV10": [0.18, 1.47, -2.8, 0.0, 1.9], "optB88-vdW": [0.06, 1.36, -1.6, 0.9, 2.7], "RPBE": [0.12, 1.35, -1.5, 1.0, 2.8], "bonds_at_the_saddle": "C–C 1.96 Å", "log10_prefactor": 12.9}, {"step": "C* + O* → CO*", "times": "2", "rev-vdW-DF2": [0.01, 1.74, -5.5, -2.3, 0.0], "r²SCAN+rVV10": [0.24, 1.99, -8.2, -4.5, -1.9], "optB88-vdW": [-0.01, 1.74, -5.5, -2.3, 0.0], "RPBE": [-0.45, 1.68, -4.8, -1.7, 0.5], "bonds_at_the_saddle": "C–O 1.71 Å", "log10_prefactor": 13.0}, {"step": "CO* → CO(g)", "times": "4", "rev-vdW-DF2": [2.26, 2.26, -7.7, -3.7, -0.9], "r²SCAN+rVV10": [2.42, 2.42, -9.4, -5.1, -2.1], "optB88-vdW": [2.2, 2.2, -7.1, -3.2, -0.5], "RPBE": [1.9, 1.9, -3.9, -0.5, 1.8], "log10_prefactor": 16.2}, {"step": "2 H* → H2*", "times": "7", "rev-vdW-DF2": [0.52, 0.54, 7.8, 8.9, 9.7], "r²SCAN+rVV10": [0.66, 0.67, 6.3, 7.7, 8.7], "optB88-vdW": [0.5, 0.53, 8.0, 9.1, 9.9], "RPBE": [0.49, 0.51, 8.1, 9.2, 10.0], "bonds_at_the_saddle": "H–H 1.18 Å", "log10_prefactor": 13.7}, {"step": "H2* → H2(g)", "times": "7", "rev-vdW-DF2": [0.78, 0.78, 6.4, 7.8, 8.7], "r²SCAN+rVV10": [0.94, 0.94, 4.7, 6.4, 7.5], "optB88-vdW": [0.69, 0.69, 7.4, 8.6, 9.4], "RPBE": [0.56, 0.56, 8.7, 9.7, 10.4], "log10_prefactor": 14.7}, {"step": "Ru* → Ru(s)", "reaction_energy_eV": {"rev-vdW-DF2": -1.53, "r²SCAN+rVV10": -1.58, "optB88-vdW": -1.46, "RPBE": -1.42}}, {"step": "Ru(s) + Al* → RuAl(s)", "reaction_energy_eV": {"rev-vdW-DF2": -0.38, "r²SCAN+rVV10": -0.54, "optB88-vdW": -0.37, "RPBE": -0.63}}]}, {"dose": "Al(C2H5)3", "sum": "8/9 RuAl(s) + 2 Al(C2H5)3(g) + Al(acac)* + 3/2 CCCC* → 2/9 Ru4Al13(s) + Al(C2H5)2(acac)(g) + 3/2 CHCCCH(g) + 4 C2H4(g) + 1/2 H2(g)", "steps": [{"step": "Al(C2H5)3(g) → Al(C2H5)3*", "times": "2", "rev-vdW-DF2": [-2.38, 0.0, 4.9, 4.8, 4.8], "r²SCAN+rVV10": [-2.76, 0.0, 4.9, 4.8, 4.8], "optB88-vdW": [-2.31, 0.0, 4.9, 4.8, 4.8], "RPBE": [-0.56, 0.0, 4.1, 3.1, 2.5]}, {"step": "Al(C2H5)3* → Al(C2H5)2* + C2H5*", "times": "2", "rev-vdW-DF2": [-0.31, 9.7, 10.3, 10.8], "r²SCAN+rVV10": [-0.38, 9.7, 10.4, 10.8], "optB88-vdW": [-0.17, 0.41, 9.0, 9.8, 10.3], "RPBE": [-0.45, 0.31, 10.0, 10.6, 11.0], "bonds_at_the_saddle": "Al–C 3.20 Å", "log10_prefactor": 13.3}, {"step": "Al(C2H5)2* → Al(C2H5)* + C2H5*", "times": "2", "rev-vdW-DF2": [-0.35, 0.0, 12.4, 12.4, 12.4], "r²SCAN+rVV10": [-0.44, 0.02, 12.2, 12.2, 12.2], "optB88-vdW": [-0.21, 0.01, 12.3, 12.3, 12.3], "RPBE": [-0.24, 0.03, 12.0, 12.1, 12.1], "bonds_at_the_saddle": "Al–C 2.37 Å", "log10_prefactor": 12.4}, {"step": "Al(C2H5)* → Al* + C2H5*", "times": "2", "rev-vdW-DF2": [0.12, 0.83, 3.6, 5.1, 6.1], "r²SCAN+rVV10": [0.06, 0.91, 2.7, 4.3, 5.5], "optB88-vdW": [0.29, 0.9, 2.9, 4.5, 5.6], "RPBE": [0.71, 1.23, -0.7, 1.5, 3.1], "bonds_at_the_saddle": "Al–C 2.47 Å", "log10_prefactor": 12.4}, {"step": "Al(acac)* + C2H5* → Al(C2H5)(acac)*", "rev-vdW-DF2": [-0.26, 0.24, 10.1, 10.6, 11.0], "r²SCAN+rVV10": [-0.23, 9.0, 9.8, 10.3], "optB88-vdW": [-0.29, 0.11, 11.5, 11.8, 12.0], "RPBE": [0.58, 0.58, 5.6, 6.7, 7.4], "bonds_at_the_saddle": "Al–C 2.46 Å", "log10_prefactor": 12.8}, {"step": "Al(C2H5)(acac)* + C2H5* → Al(C2H5)2(acac)*", "rev-vdW-DF2": [0.33, 0.39, 8.1, 9.1, 9.8], "r²SCAN+rVV10": [0.55, 0.65, 5.4, 6.9, 7.9], "optB88-vdW": [0.15, 0.23, 9.9, 10.5, 11.0], "RPBE": [0.22, 0.31, 9.0, 9.9, 10.4], "bonds_at_the_saddle": "Al–C 2.60 Å", "log10_prefactor": 12.6}, {"step": "Al(C2H5)2(acac)* → Al(C2H5)2(acac)(g)", "rev-vdW-DF2": [2.54, 2.54, -5.9, -1.2, 2.0], "r²SCAN+rVV10": [2.81, 2.81, -8.9, -3.6, 0.0], "optB88-vdW": [2.41, 2.41, -4.6, -0.1, 3.0], "RPBE": [-0.17, 0.0, 13.0, 13.1, 13.1], "log10_prefactor": 21.1}, {"step": "C2H5* → C2H4* + H*", "times": "4", "rev-vdW-DF2": [-0.46, 0.1, 12.8, 12.9, 12.9], "r²SCAN+rVV10": [-0.48, 0.11, 12.7, 12.8, 12.9], "optB88-vdW": [-0.45, 0.13, 12.5, 12.6, 12.7], "RPBE": [-0.42, 0.11, 12.6, 12.7, 12.8], "bonds_at_the_saddle": "C–H 1.51 Å", "log10_prefactor": 13.8}, {"step": "CCCC* + H* → CHCCC*", "times": "3/2", "rev-vdW-DF2": [0.07, 0.71, 5.9, 7.2, 8.1], "r²SCAN+rVV10": [0.16, 0.81, 4.8, 6.3, 7.4], "optB88-vdW": [0.04, 0.72, 5.8, 7.1, 8.0], "RPBE": [0.01, 0.7, 6.0, 7.3, 8.2], "bonds_at_the_saddle": "C–H 1.56 Å", "log10_prefactor": 13.4}, {"step": "CHCCC* + H* → CHCCCH*", "times": "3/2", "rev-vdW-DF2": [-0.15, 0.72, 5.5, 6.9, 7.8], "r²SCAN+rVV10": [0.03, 0.88, 3.7, 5.4, 6.6], "optB88-vdW": [-0.19, 0.75, 5.2, 6.6, 7.6], "RPBE": [-0.26, 0.66, 6.1, 7.3, 8.2], "bonds_at_the_saddle": "C–H 1.52 Å", "log10_prefactor": 13.2}, {"step": "CHCCCH* → CHCCCH(g)", "times": "3/2", "rev-vdW-DF2": [4.14, 4.14, -25.5, -17.8, -12.5], "r²SCAN+rVV10": [4.59, 4.59, -30.3, -21.8, -15.8], "optB88-vdW": [3.83, 3.83, -22.2, -15.1, -10.1], "RPBE": [2.97, 2.97, -13.1, -7.6, -3.7], "log10_prefactor": 18.6}, {"step": "C2H4* → C2H4(g)", "times": "4", "rev-vdW-DF2": [1.37, 1.37, 2.3, 4.8, 6.5], "r²SCAN+rVV10": [1.56, 1.56, 0.3, 3.1, 5.1], "optB88-vdW": [1.26, 1.26, 3.5, 5.8, 7.3], "RPBE": [0.63, 0.63, 10.2, 11.3, 12.0], "log10_prefactor": 16.8}, {"step": "2 H* → H2*", "times": "1/2", "values": "as above"}, {"step": "H2* → H2(g)", "times": "1/2", "values": "as above"}, {"step": "4/9 RuAl(s) + Al* → 1/9 Ru4Al13(s)", "times": "2", "reaction_energy_eV": {"rev-vdW-DF2": 0.48, "r²SCAN+rVV10": 0.43, "optB88-vdW": 0.5, "RPBE": 0.24}}]}]}, "competing_reactions": {"fastest_steps_of_each_reactant_and_ligand": {"Ru(acac)3*": [{"step": "Ru(acac)3* → Ru(CH3C(O)CHC(CH2)O)(acac)2* + H*", "rev-vdW-DF2": [-0.62, 0.32, 10.2, 10.5, 10.8], "r²SCAN+rVV10": [-0.81, 0.26, 10.8, 11.0, 11.2], "optB88-vdW": [0.45, 8.8, 9.4, 9.8], "RPBE": [0.42, 0.62, 6.9, 7.9, 8.5], "bonds_at_the_saddle": "C–H 1.46 Å", "log10_prefactor": 13.3}, {"step": "Ru(acac)3* → Ru(acac)2* + acac*", "values": "as above"}, {"step": "Ru(acac)3* + H* → Ru(acac)2* + Hacac*", "note": "Its top isn't a converged saddle, but is held where a learned potential's was.", "rev-vdW-DF2": [-0.41, 1.5, -1.4, 1.3, 3.1], "r²SCAN+rVV10": [-0.29, 1.6, -2.5, 0.4, 2.4], "optB88-vdW": [-0.1, 1.59, -2.3, 0.5, 2.5], "RPBE": [0.32, 1.9, -5.7, -2.3, 0.1], "log10_prefactor": 14.4}, {"step": "Ru(acac)3* → Ru(acac)3(g)", "rev-vdW-DF2": [3.98, 3.98, -20.1, -12.7, -7.5], "r²SCAN+rVV10": [4.4, 4.4, -24.6, -16.4, -10.6], "optB88-vdW": [4.01, 4.01, -20.4, -12.9, -7.7], "RPBE": [-0.01, 0.0, 13.0, 13.1, 13.1], "log10_prefactor": 22.3}], "Al(C2H5)3*": [{"step": "Al(C2H5)3* → Al(C2H5)2* + C2H5*", "values": "as above"}, {"step": "Al(C2H5)3* → Al(C2H5)3(g)", "rev-vdW-DF2": [2.38, 2.38, -5.6, -1.2, 1.9], "r²SCAN+rVV10": [2.76, 2.76, -9.7, -4.6, -1.0], "optB88-vdW": [2.31, 2.31, -4.9, -0.6, 2.4], "RPBE": [0.56, 0.56, 13.0, 13.1, 13.1], "log10_prefactor": 19.7}], "acac*": [{"step": "acac* → CH3C(O)CHC(CH2)O* + H*", "rev-vdW-DF2": [-0.18, 0.48, 8.9, 9.6, 10.1], "r²SCAN+rVV10": [-0.32, 0.3, 10.8, 11.2, 11.4], "optB88-vdW": [-0.11, 0.57, 7.9, 8.8, 9.4], "RPBE": [-0.02, 0.64, 7.1, 8.1, 8.8], "bonds_at_the_saddle": "C–H 1.52 Å", "log10_prefactor": 13.8}, {"step": "acac* → CH3CCHC(CH3)O* + O*", "rev-vdW-DF2": [-0.51, 0.51, 8.3, 9.1, 9.8], "r²SCAN+rVV10": [-0.71, 0.58, 7.5, 8.5, 9.2], "optB88-vdW": [-0.53, 0.45, 8.9, 9.6, 10.2], "RPBE": [-0.45, 0.55, 7.8, 8.8, 9.5], "bonds_at_the_saddle": "C–O 1.94 Å", "log10_prefactor": 13.6}, {"step": "acac* → CH3C(CH)O* + CH3CO*", "rev-vdW-DF2": [-0.35, 0.74, 6.1, 7.4, 8.3], "r²SCAN+rVV10": [-0.51, 0.77, 5.7, 7.1, 8.1], "optB88-vdW": [-0.3, 0.77, 5.8, 7.1, 8.1], "RPBE": [-0.47, 0.64, 7.1, 8.3, 9.1], "bonds_at_the_saddle": "C–C 1.81 Å", "log10_prefactor": 13.9}], "C2H5*": [{"step": "C2H5* → C2H4* + H*", "values": "as above"}, {"step": "C2H5* → CH3CH* + H*", "rev-vdW-DF2": [-0.31, 0.21, 11.8, 12.0, 12.2], "r²SCAN+rVV10": [-0.4, 0.21, 11.8, 12.0, 12.2], "optB88-vdW": [-0.27, 0.25, 11.4, 11.7, 11.9], "RPBE": [-0.25, 0.25, 11.3, 11.6, 11.8], "bonds_at_the_saddle": "C–H 1.57 Å", "log10_prefactor": 13.8}, {"step": "C2H5* → CH2* + CH3*", "rev-vdW-DF2": [0.11, 1.11, 2.1, 4.2, 5.6], "r²SCAN+rVV10": [0.05, 1.22, 1.0, 3.2, 4.8], "optB88-vdW": [0.12, 1.07, 2.5, 4.5, 5.9], "RPBE": [0.18, 1.11, 2.2, 4.2, 5.6], "bonds_at_the_saddle": "C–C 2.05 Å", "log10_prefactor": 13.9}]}, "the_precursor_alone": {"about": "One dose and purge of the precursor on the clean face at 400 °C, in rev-vdW-DF2's simulation.", "gases_given_off_less_taken_up_per_nm2": {"H2(g)": 19, "CO(g)": 11, "Ru(acac)3(g)": -2.1, "CO2(g)": 0.12}, "left_on_each_nm2": {"CCCC*": 4.0, "Al(acac)*": 0.98, "Al*": 0.15, "CCC*": 0.11, "C*": 0.084}, "one_of_its_routes": "RuAl(s) + Ru(acac)3(g) → 2 Ru(s) + Al(acac)* + 3/2 CCCC* + 4 CO(g) + 7 H2(g)", "steps": [{"step": "Ru(acac)3(g) → Ru(acac)3*", "values": "as above"}, {"step": "Ru(acac)3* → Ru(acac)2* + acac*", "values": "as above"}, {"step": "Ru(acac)2* → Ru(CH3C(O)CHC(CH2)O)(acac)* + H*", "values": "as above"}, {"step": "Ru(CH3C(O)CHC(CH2)O)(acac)* → Ru(acac)* + CH3C(O)CHC(CH2)O*", "values": "as above"}, {"step": "Ru(acac)* → Ru(CH3C(O)CHC(CH2)O)* + H*", "values": "as above"}, {"step": "Ru(CH3C(O)CHC(CH2)O)* → Ru* + CH3C(O)CHC(CH2)O*", "values": "as above"}, {"step": "CH3C(O)CHC(CH2)O* → CH2C(O)CHC(CH2)O* + H*", "times": "2", "values": "as above"}, {"step": "CH2C(O)CHC(CH2)O* → CH2C(O)CHC(CH)O* + H*", "times": "2", "values": "as above"}, {"step": "CH2C(O)CHC(CH)O* → CH2CCHC(CH)O* + O*", "times": "2", "values": "as above"}, {"step": "CH2CCHC(CH)O* → CH2CCHCO* + CH*", "times": "2", "values": "as above"}, {"step": "CH2CCHCO* → CHCCHCO* + H*", "times": "2", "values": "as above"}, {"step": "CHCCHCO* → CHCCH* + CO*", "times": "2", "values": "as above"}, {"step": "CHCCH* → CHCC* + H*", "times": "2", "values": "as above"}, {"step": "CHCC* → CCC* + H*", "times": "2", "values": "as above"}, {"step": "CCC* → C2* + C*", "times": "1/2", "values": "as above"}, {"step": "C2* → 2 C*", "times": "1/2", "values": "as above"}, {"step": "CH* → C* + H*", "times": "2", "values": "as above"}, {"step": "CCC* + C* → CCCC*", "times": "3/2", "values": "as above"}, {"step": "C* + O* → CO*", "times": "2", "values": "as above"}, {"step": "CO* → CO(g)", "times": "4", "values": "as above"}, {"step": "2 H* → H2*, with no saddle by assumption", "times": "7", "note": "Many starts of H2* fell apart as they relaxed on the learned potential PET-MAD, so the simulation lets it split and rejoin with no saddle, beside any path that has one. DFT didn't test that.", "reaction_energy_eV": {"rev-vdW-DF2": 0.52, "r²SCAN+rVV10": 0.66, "optB88-vdW": 0.5, "RPBE": 0.49}}, {"step": "H2* → H2(g)", "times": "7", "values": "as above"}, {"step": "Ru* → Ru(s)", "values": "as above"}, {"step": "RuAl(s) → Ru(s) + Al*", "reaction_energy_eV": {"rev-vdW-DF2": 0.38, "r²SCAN+rVV10": 0.54, "optB88-vdW": 0.37, "RPBE": 0.63}}, {"step": "Al* + acac* → Al(acac)*", "values": "as above"}]}, "by_thermodynamics": {"about": "Each reactant's most favourable overall reaction by itself or with the film, whatever its rate, among the calculated solids and this network's gases, by rev-vdW-DF2's free energy at 300 °C.", "Ru(acac)3": {"reaction": "4 RuAl(s) + Ru(acac)3(g) → 2 Al2O3(s) + 5 Ru(s) + 39/4 C(s) + 21/4 CH4(g)", "electronic energy, and free energy at 200, 300 and 400 °C with each gas at 1 bar, in eV": {"rev-vdW-DF2": [-19.97, -21.89, -22.2, -22.49], "r²SCAN+rVV10": [-20.81, -22.72, -23.04, -23.33], "optB88-vdW": [-20.87, -22.78, -23.1, -23.39], "RPBE": [-15.9, -17.81, -18.13, -18.42]}, "agreement": "The functionals agree on the sign at 300 °C, where they differ by up to 4.97 eV, or 23% of its mean size."}, "Al(C2H5)3": {"reaction": "2 RuAl(s) + Al(C2H5)3(g) → Ru2Al3(s) + 9/4 C(s) + 15/4 CH4(g)", "electronic energy, and free energy at 200, 300 and 400 °C with each gas at 1 bar, in eV": {"rev-vdW-DF2": [-3.03, -4.48, -4.75, -5.01], "r²SCAN+rVV10": [-3.25, -4.7, -4.97, -5.23], "optB88-vdW": [-2.88, -4.33, -4.6, -4.86], "RPBE": [-2.92, -4.37, -4.64, -4.9]}, "agreement": "The functionals agree on the sign at 300 °C, where they differ by up to 0.37 eV, or 8% of its mean size."}}, "decomposition_in_the_gas": {"method": "Single points in Gaussian bases in our DFT code, on PBE0-D3(BJ) structures, for the single steps that a search with the learned potential OrbMol-v2 found likeliest. Saddles have transition-state theory's rates, and bonds that break without one a ceiling, from rejoining at every collision. The rates are for 10 Pa of the vapour in 100 Pa of N2, and are forward ones alone, so less is lost where the products rejoin. Surfaces, chains and routes of several steps aren't counted, and can be far faster. Against 5 measured rates of silanes' and aluminium alkyls' eliminations at high pressure, the rates were off by a mean factor of 18.1 in ωB97M-V, 19.8 in PBE0-D3(BJ) and 86.0 in r²SCAN-D4. As free-energy barriers, in ωB97M-V, 8 differences between them of over 0.2 eV (0.68 on average) were 29% off, and 100% had the right sign. So ωB97M-V missed our pass mark (tenfold, with differences under 50% off and 85% right in sign). No transition metal's rate was checked, nor the slowing at low pressure. These rates aren't in the simulation.", "Ru(acac)3": {"fastest_at_400_°C": "Ru(acac)3 → Ru(CH3C(O)CHCO)(acac)2 + CH3", "log10 of a ceiling on the calculated channels' forward rate per second at 200, 300 and 400 °C": {"ωB97M-V": [-11.2, -6.0, -2.2], "PBE0-D3(BJ)": [-10.8, -5.5, -1.7], "r²SCAN-D4": [-7.6, -3.1, 0.1], "ωB97M(2)": [-9.3, -4.5, -1.1]}}, "Al(C2H5)3": {"fastest_at_400_°C": "Al(C2H5)3 → AlH(C2H5)2 + C2H4", "log10 of the calculated channels' forward rate per second at 200, 300 and 400 °C": {"ωB97M-V": [-1.5, 1.0, 2.8], "PBE0-D3(BJ)": [-0.8, 1.6, 3.3], "r²SCAN-D4": [0.5, 2.6, 4.2], "ωB97M(2)": [-2.0, 0.6, 2.4], "CCSD(T)": [-1.8, 0.8, 2.6]}}}}, "simulated_growth": {"about": "Simulated every 25 °C. Growth is the metal's atoms a nm² in the last cycle, and counts from 0.15. It's unlimited, as in chemical vapour deposition, if it's over 30 or if a dose of the precursor by itself still deposits over a quarter as much after 200 to 1,900 s of it, on the shared steps, which lack any traps or routes that this cycle's add. That deposit may then still be changing, by tenfold or more. What one reactant deposits otherwise is named at about that share, and etching is a net loss of the metal. Such rates assume an endless supply of gas. Self-limited growth needn't be saturated, since the cycle may clear the residues that stop a reactant by itself. A window is where growth is self-limited, the metal's share of the deposit is within 9 at.% of the film's, the precursor doesn't go on depositing with its residues, and no foreign solid is named. One is named only if it's favoured at the end of every dose (in unlimited growth, of the precursor's), among the elements and the incomplete set of compounds, nearly all binary, that were calculated. The face also has to hold over one atom a nm² of each of its foreign elements, even if only in whole ligands, so a solid may be favoured within a window too. Of several, the one that gains most for each of its atoms is named, though another may be more stable. All four functionals put every checked deposition from a halide, a carbonyl or RuO4 too far uphill, by about half of its enthalpy's mean size, so a lack of growth, or etching, may be false even where they agree.", "doubt": "As the precursor lands, a ligand already lets go of much of its hold on the metal, so its binding includes that, and its first barriers aren't those of the whole molecule. Whether a search finds such a form is partly chance, and can make similar precursors' binding differ by over 2 eV. The precursor's carbon has no sink in the model's main runs, so any that stays shuts the face, and limits the growth by assumption. A lack of deposition by the precursor alone, or a window's upper end, is therefore no sign that it's stable. In the other limit, if its carbon can also become graphite with no barrier, which may be too easy, the precursor alone first goes on depositing at 500 °C in rev-vdW-DF2. Only bare C atoms and chains become graphite, so any other fragments can jam the face, and delay that by over 100 K.", "rev-vdW-DF2": {"outcomes": {"50 to 75 °C": "no growth of RuAl, with solid C favoured", "100 to 225 °C": "no growth of RuAl, with solid Al2O3 favoured", "250 to 300 °C": "no growth of RuAl, with solid Al2O3 favoured; the co-reactant by itself, from the clean face, goes on depositing its own metal", "325 °C": "no growth of RuAl, with solid Al2O3 favoured", "350 to 375 °C": "no growth of RuAl, with solid C favoured", "400 °C": "no growth of RuAl, with solid Al2O3 favoured", "425 to 475 °C": "no growth of RuAl, with solid C favoured", "500 to 525 °C": "no growth of RuAl, with solid C favoured; the co-reactant by itself, from the clean face, goes on depositing its own metal", "550 to 650 °C": "the cycles deposit an excess of the co-reactant's metal, with solid C favoured; the co-reactant by itself, from the clean face, goes on depositing its own metal"}, "°C": [100, 150, 200, 250, 300, 350, 400], "Ru in a cycle": [0, 0, 0, 0, 0, 0, 0], "Al in a cycle": [0, 0, 0.024, 0.064, 0.025, 0.011, 0.034], "Ru from the precursor alone, with no sink for its carbon": [0, 0, 0, 0, 0.0058, 0, 0], "Ru from the precursor alone, if its residues can form solids, and its carbon graphite, with no barrier": [0, 0, 0.013, 0, 0, 0, 0], "atoms from Al(C2H5)3 alone, in one dose after a long exposure of the clean face": [0.0086, 0, 0.026, 0.21, 0.17, 0.067, 0.028], "still_changing_in_the_last_cycle": "175, 225 to 300 and 375 to 425 °C", "C left in broken ligands by its first dose": [8.7, 9.1, 12, 12, 12, 11, 17], "at_400_°C_where_the_cycles_give_no_growth": {"left_on_each_nm2": {"Al*": 14, "CCCC*": 4.0, "Al(C2H5)*": 3.2, "Al(acac)*": 0.81}, "most_limiting_step": "None was confirmed. Making Al(C2H5)* + H* → Al* + C2H6* ten times faster both ways raises the growth a few cycles later from 1.5e-08 to 2e-07, the most of 16 tried that pile up no residue, but that gain fades. Over the last 20 of 200 more cycles the mean growth is about 0 with that haste, and -8.7e-10 without. No other step was followed so long."}}, "r²SCAN+rVV10": {"outcomes": {"50 to 250 °C": "no growth of RuAl, with solid Al2O3 favoured", "275 to 350 °C": "no growth of RuAl, with solid Al2O3 favoured; the co-reactant by itself, from the clean face, goes on depositing its own metal", "375 °C": "no growth of RuAl, with solid Al2O3 favoured", "400 to 475 °C": "no growth of RuAl, with solid C favoured", "500 to 525 °C": "no growth of RuAl, with solid C favoured; the co-reactant by itself, from the clean face, goes on depositing its own metal", "550 to 650 °C": "the cycles deposit an excess of the co-reactant's metal, with solid C favoured; the co-reactant by itself, from the clean face, goes on depositing its own metal"}, "°C": [100, 150, 200, 250, 300, 350, 400], "Ru in a cycle": [0, 0, 0, 0, 0, 0, 0], "Al in a cycle": [0.016, 0.025, 0.0088, 0.027, 0.015, 0.038, 0.33], "Ru from the precursor alone, with no sink for its carbon": [0, 0.013, 0, 0, 0, 0, 0], "Ru from the precursor alone, if its residues can form solids, and its carbon graphite, with no barrier": [0, 0, 0, 0.0085, 0, 0, 0], "atoms from Al(C2H5)3 alone, in one dose after a long exposure of the clean face": [0, 0, 0.023, 0.084, 0.21, 0.16, 0.099], "still_changing_in_the_last_cycle": "75 to 100, 150, 250 to 275, 325, 400 and 450 °C", "C left in broken ligands by its first dose": [10, 10, 12, 12, 12, 12, 10], "at_400_°C_where_the_cycles_give_no_growth": {"left_on_each_nm2": {"Al*": 14, "Al(C2H5)*": 4.6, "CCCC*": 2.7, "CCC*": 1.7}}}, "optB88-vdW": {"outcomes": {"50 to 75 °C": "no growth of RuAl, with solid C favoured", "100 to 225 °C": "no growth of RuAl, with solid Al2O3 favoured", "250 to 325 °C": "no growth of RuAl, with solid Al2O3 favoured; the co-reactant by itself, from the clean face, goes on depositing its own metal", "350 to 400 °C": "no growth of RuAl, with solid Al2O3 favoured", "425 to 475 °C": "no growth of RuAl, with solid C favoured", "500 to 550 °C": "no growth of RuAl, with solid C favoured; the co-reactant by itself, from the clean face, goes on depositing its own metal", "575 to 650 °C": "the cycles deposit an excess of the co-reactant's metal, with solid C favoured; the co-reactant by itself, from the clean face, goes on depositing its own metal"}, "°C": [100, 150, 200, 250, 300, 350, 400], "Ru in a cycle": [0, 0, 0, 0, 0, 0, 0], "Al in a cycle": [0, 0, 0.033, 0.064, 0.029, 0.022, 0.016], "Ru from the precursor alone, with no sink for its carbon": [0, 0.029, 0, 0, 0, 0, 0], "Ru from the precursor alone, if its residues can form solids, and its carbon graphite, with no barrier": [0, 0, 0.009, 0, 0.0073, 0, 0], "atoms from Al(C2H5)3 alone, in one dose after a long exposure of the clean face": [0, 0.0065, 0.044, 0.31, 0.33, 0.087, 0.02], "still_changing_in_the_last_cycle": "75, 125 and 400 to 425 °C", "C left in broken ligands by its first dose": [7.9, 8.3, 12, 12, 12, 10, 16], "at_400_°C_where_the_cycles_give_no_growth": {"left_on_each_nm2": {"Al*": 14, "CCCC*": 3.9, "Al(C2H5)*": 2.3, "Al(acac)*": 1.3}}}, "RPBE": {"outcomes": {"50 °C": "no growth of RuAl", "75 to 625 °C": "no growth of RuAl, with solid C favoured", "650 °C": "no growth of RuAl, with solid C favoured; the co-reactant by itself, from the clean face, goes on depositing its own metal"}, "°C": [100, 150, 200, 250, 300, 350, 400], "Ru in a cycle": [0, 0, 0, 0, 0, 0, 0], "Al in a cycle": [0, 0, 0.0055, 0.017, 0.032, 0.036, 0.0098], "Ru from the precursor alone, with no sink for its carbon": [0, 0, 0, 0, 0, 0, 0], "Ru from the precursor alone, if its residues can form solids, and its carbon graphite, with no barrier": [0, 0, 0, 0, 0, 0, 0], "still_changing_in_the_last_cycle": "125 and 300 to 400 °C", "C left in broken ligands by its first dose": [0, 0, 0, 0, 0, 0, 0], "at_400_°C_where_the_cycles_give_no_growth": {"left_on_each_nm2": {"Al*": 14, "Al(C2H5)*": 4.6, "CCCC*": 4.0, "CCC*": 0.25}}}, "rev-vdW-DF2, if every adsorbate crowds every other": {"50 to 300 °C": "no growth of RuAl, with solid Al2O3 favoured", "325 to 650 °C": "no growth of RuAl, with solid C favoured"}}, "one_simulated_cycle": {"about": "Cycle 100 of rev-vdW-DF2's simulation at 400 °C, on each nm². Only the largest amounts are given.", "doses": [{"dose": "Ru(acac)3", "gases_given_off_less_taken_up": {}, "left_after_its_purge": {"Al*": 14, "CCCC*": 4.0, "Al(C2H5)*": 3.2, "Al(acac)*": 0.81, "CCC*": 0.35}, "change_in_solids": {}}, {"dose": "Al(C2H5)3", "gases_given_off_less_taken_up": {"C2H4(g)": 0.08, "H2(g)": 0.047, "Al(C2H5)3(g)": -0.035, "C2H6(g)": 0.013, "C2H2(g)": 0.0088}, "left_after_its_purge": {"Al*": 14, "CCCC*": 4.0, "Al(C2H5)*": 3.2, "Al(acac)*": 0.81, "CCC*": 0.35}, "change_in_solids": {}}]}, "simulated_window_up_to_400_°C": {"rev-vdW-DF2": "none", "r²SCAN+rVV10": "none", "optB88-vdW": "none", "RPBE": "none", "agreement": "No functional has one.", "rev-vdW-DF2, if every adsorbate crowds every other": "none"}}